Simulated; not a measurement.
{"formula": "Na2SrPuS4", "space_group": "P2/m", "property": "relaxed structure and formation energy", "method": {"name": "r²SCAN", "program": "dft", "known_error": "On compounds of Pa to Cm in our tests, with or without rVV10, it missed over 50 measured formation enthalpies by 0.07 to 0.08 eV per atom and 147 volumes by 2.2% on average."}, "notes": ["A learned potential took the relaxation's first steps, and DFT finished it. No distortion of lower symmetry was looked for, except any that an order of spins or orbitals brings, so the crystal may be unstable against one.", "The values with spin–orbit coupling rest on a further run, with no atom moved and the spins started along c. All the others leave it out. With Pa to Cm we haven't tested the coupling's effect on the formation energy against measurement, and it can differ much between functionals and between programs.", "The hull is built from a list of measured and predicted phases of these elements, in the same method. Most of those were relaxed by a learned potential and then loosely by DFT, which in a few left the potential's cell as it was.", "In our tests the cohesive energies of Th to Cm missed by up to 1 eV per atom.", "The density takes Pu's mass number as 244.", "A label such as Na1 counts that element's sites, in the structure's order.", "Our list of phases has no other structure of this formula, so none was compared.", "A partly filled 5f shell has several states in r²SCAN, and a calculation can end in one that is up to 0.1 eV per atom above the lowest, with another gap and another ranking of the magnetic orders.", "The moments on plutonium are the spins alone, without the orbital moment, which opposes the spin and is usually as large or larger. The real moments on plutonium, and their order, may be quite different, or they may vanish. With five 5f electrons plutonium's real moment is about 1 μB at most, and with six it is zero, so a larger spin here doesn't mean a larger real moment.", "Plutonium has no stable isotope, so this crystal is radioactive.", "With spin–orbit coupling a gap in r²SCAN is usually too narrow, so it needn't be nearer the real one than the gap without.", "r²SCAN can choose the wrong magnetic order, or give one to a crystal that really has none."], "caution": "Some of these results are doubtful; see the notes after them.", "values": {"formation_energy_eV_per_atom": -1.851, "energy_above_hull_meV_per_atom": 37, "cohesive_energy_eV_per_atom": 4.23, "band_gap_eV": 0.63, "gap_is_direct": false, "least_direct_gap_eV": 0.87, "density_g_per_cm3": 4.31, "volume_Å3_per_atom": 24.38, "magnetic_order": "ferromagnetic", "kind_of_order_is_decided_in_this_method": false, "net_moment_μB_per_formula_unit": 4.0, "formation_energy_with_spin_orbit_eV_per_atom": -1.86, "band_gap_with_spin_orbit_eV": 0.48, "dimensions_of_bonding": 3, "is_polar": false, "nearest_neighbours_Å": {"Pu–S": 2.67, "Na–S": 2.86, "Sr–S": 2.93}, "neighbours": {"Na1": "6 S (4 at 3.04 and 2 at 3.13 Å) [NaS₆ octahedron, angles 85 to 95°]", "Na2": "6 S (2 at 2.86 and 4 at 2.89 Å) [NaS₆ octahedron, angles 84 to 96°]", "Sr": "6 S (4 at 2.93 and 2 at 2.94 Å) [SrS₆ octahedron, angles 82 to 98°]", "Pu": "6 S (2 at 2.67 and 4 at 2.77 Å) [PuS₆ octahedron, angles 84 to 96°]", "S1": "1 Pu at 2.67 Å, 3 Na (2 at 2.89 and 1 at 3.13 Å) and 2 Sr at 2.93 Å", "S2": "2 Pu at 2.77 Å, 3 Na (1 at 2.86 and 2 at 3.04 Å) and 1 Sr at 2.94 Å"}, "lowest_mixture_of_other_formulas": [{"formula": "Na2PuS3", "space_group": "C2/m", "share_of_atoms": 0.75, "formation_energy_eV_per_atom": -1.695, "structure_is_by_analogy": true}, {"formula": "SrS", "space_group": "Fm-3m", "share_of_atoms": 0.25, "formation_energy_eV_per_atom": -2.464, "structure_is_from": "the Materials Project"}], "energy_above_that_mixture_meV_per_atom": 37}, "structure": {"cell": {"a": 6.996, "b": 4.127, "c": 7.176, "beta": 109.68}, "sites": [["Na", "1a", 0, 0, 0], ["Na", "1f", 0, 0.5, 0.5], ["Sr", "1e", 0.5, 0.5, 0], ["Pu", "1g", 0.5, 0, 0.5], ["S", "2m", 0.2667, 0, 0.7272], ["S", "2n", 0.2712, 0.5, 0.2771]], "relaxed_in": "r²SCAN", "before_relaxation": {"source": "a calculated one from the Alexandria database", "space_group": "P2/m", "cell": {"a": 7.051, "b": 4.121, "c": 7.196, "beta": 109.76}, "sites": [["Na", "1a", 0, 0, 0], ["Na", "1f", 0, 0.5, 0.5], ["Sr", "1e", 0.5, 0.5, 0], ["Pu", "1g", 0.5, 0, 0.5], ["S", "2m", 0.2682, 0, 0.7261], ["S", "2n", 0.2742, 0.5, 0.2782]]}}, "notes_on_the_results": {"notes": ["Through its 6 S, Na1 shares edges with 6 Na, 4 Sr and 2 Pu, and corners with 6 Pu. Through its 6 S, Na2 shares edges with 6 Na, 2 Sr and 4 Pu, and corners with 6 Sr. Through its 6 S, Sr shares edges with 6 Na, 2 Sr and 4 Pu, and corners with 6 Na. Through its 6 S, Pu shares edges with 6 Na, 4 Sr and 2 Pu, and corners with 6 Na.", "The formation energy is relative to bcc Na, fcc Sr (ferromagnetic in r²SCAN, unlike the real metal; the moments lower that metal by about 8 meV per Sr atom), distorted δ-Pu (not its usual form, antiferromagnetic in r²SCAN, unlike the real metal) and orthorhombic S₈.", "The magnetic order is undecided, since the lowest states are too close to rank with confidence.", "The band gap is indirect, from Γ to the zone-boundary point k = (0.5, 0.5, 0). Both edges of the gap belong to the majority spin. The least direct gap within one spin lies at the zone-boundary point k = (0.5, 0.5, 0). r²SCAN puts the filled 5f levels of plutonium too high and the empty ones too low, so the real gap may be much wider than r²SCAN's. Here k is in the reciprocal axes of the conventional cell.", "A run with spin–orbit coupling can settle in several states, so it was started both afresh and from the saved density of a run without the coupling. The start from the density gives the values with the coupling, since it ended 15 meV per Pu atom below the fresh start, which had a gap of 0.64 eV. These starts can't rule out a still lower state. Each run that read the density was on the DFT code, and its time includes a repeat of the run that saved it."]}, "run_times": {"relaxation_and_ground_state": ["The learned potential PET-OMat, first guess at the structure, which DFT may not use (8 atoms): 5 s on 4 vCPUs (AMD EPYC).", "r²SCAN single point, 15 runs (spin-polarised): from 22 s (16 atoms, 3×3×3 k-mesh, light settings) to 50 s (16 atoms, 30 k-points, light settings) on 4 vCPUs (Intel Xeon), summing to 8.2 min.", "r²SCAN single point, 4 runs (spin-polarised): from 23 s (8 atoms, 256 k-points) to 33 s (16 atoms, 120 k-points) on 16 vCPUs (Intel Xeon), summing to 1.8 min.", "r²SCAN relaxation (8 atoms, 96 k-points, spin-polarised, 6 steps): 55 s on 16 vCPUs (Intel Xeon).", "r²SCAN single point with band energies, 3 runs (8 atoms, 240 k-points, spin-polarised): from 20 s (bands at 72 k-points) to 40 s (bands at 211 k-points) on 16 vCPUs (Intel Xeon), summing to 85 s.", "r²SCAN single point with band energies (8 atoms, 54 k-points, bands at 16 k-points, spin-polarised): 27 s on 4 vCPUs (Intel Xeon).", "r²SCAN+SOC single point with band energies (8 atoms, 54 k-points, bands at 16 k-points): 43 s on 16 vCPUs (Intel Xeon).", "r²SCAN+SOC single point with band energies, 2 runs (8 atoms, 54 k-points): 5.0 min (bands at 16 k-points) and 8.3 min (with a search for the band edges over many further k-points) on 4 vCPUs (Intel Xeon).", "Together these used 2.8 vCPU-hours."]}}